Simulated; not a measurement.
{"formula": "Ag2CdO4", "space_group": "I4_1/amd", "property": "Seebeck coefficient against doping and temperature", "of": {"carriers": "electrons"}, "method": {"name": "Boltzmann equation at a constant relaxation time, on r²SCAN's bands with spin–orbit coupling", "program": "The DFT code and BoltzTraP2 26.3.1", "known_error": "In our tests on 18 doped crystals with gaps under 1 eV in r²SCAN, it missed 76 measured coefficients by 24 μV/K in the median, and nine in ten by under 100."}, "notes": ["BoltzTraP2 interpolated the bands from 149 k-points that symmetry leaves distinct, and misses further points near the edges by about 2 meV.", "Each mass is that of one parabolic band with as many electrons and the same conductivity or Seebeck coefficient. Those are of the electrons alone, and count the undoped crystal's own among them.", "While one sign of carrier conducts, the coefficient depends on how the relaxation time changes with energy, and not on its length. The second set of values has scattering in proportion to the density of states, which in doped crystals missed measurements by more, nearly always falling short, and sometimes had the wrong sign.", "Doping only moves the Fermi level in the static crystal's bands, which is crude at 10²¹ per cm³. Phonon drag and polarons are left out, and whether the crystal can be so doped or so heated isn't calculated.", "The remaining notes are on the crystal's structure and ground state.", "The gap of an oxide of Zn, Cd, In or tetravalent Sn in r²SCAN is often half the real one."], "caution": "Some of these results are doubtful; see the notes after them.", "values": {"net_doping_per_cm3": [1e+18, 1e+19, 1e+20, 1e+21], "seebeck_coefficient_microvolt_per_K": {"300 K": [-656, -457, -261, -78], "600 K": [-661, -526, -329, -139], "900 K": [-235, -407, -372, -184]}, "seebeck_coefficient_with_scattering_by_density_of_states_microvolt_per_K": {"300 K": [-632, -434, -241, -65], "600 K": [-676, -499, -301, -105], "900 K": [-436, -466, -334, -138]}, "seebeck_coefficient_by_axis_microvolt_per_K": {"a": {"300 K": [-662, -464, -267, -79], "600 K": [-695, -530, -332, -141], "900 K": [-403, -480, -376, -186]}, "c": {"300 K": [-580, -381, -183, -14], "600 K": [-113, -431, -242, -56], "900 K": [561, 398, -230, -93]}}, "conductivity_over_relaxation_time_1e18_per_ohm_m_s": {"300 K": [0.02, 0.2, 2.0, 21], "600 K": [0.023, 0.21, 2.1, 21], "900 K": [0.21, 0.31, 2.0, 20]}, "conductivity_over_relaxation_time_by_axis_1e18_per_ohm_m_s": {"a": {"300 K": [0.027, 0.28, 2.8, 31], "600 K": [0.032, 0.3, 3.0, 30], "900 K": [0.26, 0.43, 3.0, 29]}, "c": {"300 K": [0.0048, 0.048, 0.43, 1.5], "600 K": [0.004, 0.026, 0.24, 1.3], "900 K": [0.11, 0.078, 0.17, 1.0]}}, "undoped_seebeck_coefficient_microvolt_per_K": {"600 K": -264, "900 K": -204}, "undoped_seebeck_coefficient_with_scattering_by_density_of_states_microvolt_per_K": {"600 K": -607, "900 K": -427}, "undoped_seebeck_coefficient_by_axis_microvolt_per_K": {"a": {"600 K": -517, "900 K": -385}, "c": {"600 K": 707, "900 K": 571}}, "undoped_conductivity_over_relaxation_time_1e18_per_ohm_m_s": {"600 K": 0.0087, "900 K": 0.21}, "undoped_conductivity_over_relaxation_time_by_axis_1e18_per_ohm_m_s": {"a": {"600 K": 0.01, "900 K": 0.25}, "c": {"600 K": 0.0054, "900 K": 0.12}}, "undoped_carriers_of_each_sign_per_cm3": {"600 K": 2.9e+17, "900 K": 7.1e+18}, "fermi_level_above_the_conduction_band_bottom_eV": {"300 K": [-0.14, -0.08, -0.01, 0.1], "600 K": [-0.31, -0.2, -0.08, 0.09], "900 K": [-0.36, -0.32, -0.16, 0.06]}, "conductivity_mass_in_electron_masses": {"300 K": [1.4, 1.4, 1.4, 1.3], "600 K": [1.4, 1.4, 1.4, 1.4], "900 K": [1.4, 1.4, 1.4, 1.4]}, "seebeck_mass_in_electron_masses": {"300 K": [3.5, 3.5, 3.4, 2.7], "600 K": [3.0, 3.0, 3.0, 2.7], "900 K": [2.9, 2.9, 2.8, 2.8]}, "highest_power_factor_over_relaxation_time_1e10_W_per_m_K2_s": {"300 K": 18, "600 K": 40, "900 K": 67}, "doping_at_that_power_factor_per_cm3": {"300 K": 4e+20, "600 K": 8e+20, "900 K": 1e+21}, "seebeck_coefficient_at_that_power_factor_microvolt_per_K": {"300 K": -156, "600 K": -153, "900 K": -184}, "gap_of_these_bands_eV": 0.82}, "structure": {"origin_choice": 2, "cell": {"a": 5.91, "c": 11.531}, "sites": [["Ag", "8c", 0, 0, 0], ["Cd", "4b", 0, 0.25, 0.375], ["O", "16h", 0, 0.02, 0.7554]], "relaxed_in": "r²SCAN", "starting_structure": "a calculated one from the Materials Project"}, "ground_state": {"method": "r²SCAN", "program": "dft", "energy_above_hull_meV_per_atom": 117, "magnetic_order": "none"}, "notes_on_the_results": {"notes": ["The undoped crystal's own electrons and holes change the coefficient by 10 μV/K or more up to 10¹⁸ per cm³ at 600 K and up to 10¹⁹ at 900 K, and the second set's often at heavier doping and lower temperature too. Those values hang on the gap, and on giving electrons and holes the same relaxation time. r²SCAN usually makes a gap too narrow. HSE06 gives these bands a gap of 1.99 eV.", "The bands have a gap of 0.82 eV, against a gap of 0.82 eV without spin–orbit coupling.", "Within 0.3 eV of their bottom, the conduction bands have minima at the zone-boundary point k = (0.5, 0.5, 0.5) (2 valleys), at the zone-boundary point k = (0.5, 0.5, 0.5) (2 valleys, 0.03 eV higher), at the zone-boundary point k = (0.5, 0.5, 0.5) (one valley, 0.23 eV higher) and at the zone-boundary point k = (0.5, 0.5, 0) (one valley, 0.25 eV higher). Here k is in the reciprocal axes of the conventional cell. Valleys with a barrier of under 15 meV between them count as one.", "The undoped values hang on the gap, and the coefficient above all on the assumption that electrons and holes have the same relaxation time. At 300 K the gap is too wide for the sums to give them.", "The values without an axis are for grains of all orientations side by side. It can conduct under 5% as well along c as it does at best, so the coefficient there is of little use, and a few carriers of the other sign can set it.", "The highest power factor is sought among the dopings of 10¹⁷ to 10²¹ per cm³ that give the coefficient the carriers' own sign, and leave the Fermi level within 0.5 eV of the gap. At 900 K it is still rising at one of those limits.", "The remaining notes are on the crystal's structure and ground state.", "The crystal lies 117 meV per atom above another structure of this formula, one built by analogy with a form of Cu₂CdO₄, in space group I4_1/a."]}, "run_times": {"this_property": ["r²SCAN+SOC single point with band energies, 3 runs (14 atoms, 5×5×5 k-mesh): from 8 s (bands at 28 k-points) to 52 s (bands at 134 k-points) on 16 vCPUs, summing to 69 s.", "BoltzTraP2, band interpolation and Boltzmann transport (14 atoms, 14 bands, 149 irreducible k-points): 7 s on 4 vCPUs (Intel Xeon).", "BoltzTraP2, band interpolation and search for valleys (14 atoms, 14 bands, 149 irreducible k-points): 3 s on 4 vCPUs (Intel Xeon).", "Together these used 19 vCPU-minutes."]}}